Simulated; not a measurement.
{"formula": "TiS2", "space_group": "P-3m1", "property": "relaxed structure and ground state", "method": {"name": "PBEsol", "program": "VASP 6.6.1", "in_general": "The crystal is relaxed with density functional theory in VASP, a plane-wave PAW code, using PBEsol, a GGA functional, with spin. DFT starts from a learned potential's guess (PET-MAD or PET-OMat) where that lies near the starting structure, and from the starting structure too where the guess goes far. A few collinear magnetic orders are tried wherever a moment survives, and the relaxation keeps the starting symmetry unless such an order lowers it. All this is at 0 K, for perfectly ordered crystals, without zero-point energy, spin–orbit coupling, a Hubbard U or long-range dispersion forces. VASP gives the energies, forces and stresses, and our own optimiser moves the atoms and the cell, with the stress corrected for the finite cutoff."}, "values": {"volume_Å3_per_atom": 18.34, "density_g_per_cm3": 3.38, "formation_energy_eV_per_atom": -1.346, "band_gap_eV": 0.0, "magnetic_order": "none"}, "structure": {"cell": {"a": 3.353, "c": 5.652}, "sites": [["Ti", "1a", 0, 0, 0], ["S", "2d", "1/3", "2/3", 0.252]], "relaxed_in": "PBEsol", "starting_structure": "a measured one from the Crystallography Open Database", "before_relaxation": {"space_group": "P-3m1", "cell": {"a": 3.412, "c": 5.695}, "sites": [["Ti", "1a", 0, 0, 0], ["S", "2d", "1/3", "2/3", 0.25]]}}, "measured": ["Measured at an unlisted temperature: a = 3.412 Å and c = 5.695 Å (Ehrlich, Zeitschrift für anorganische und allgemeine Chemie 260, 1, 1949; COD 1537865). The relaxed volume is 4.2% smaller. In the measured cell, the relaxed fractional coordinates put every atom within 0.02 Å of its measured place."], "notes_on_the_results": {"notes": ["Relaxed TiS₂: space group P-3m1, 3 atoms in the primitive cell, 18.34 Å³ per atom, 3.38 g/cm³", "Neighbours: Ti has 6 S at 2.40 Å [TiS₆ octahedron]. S has 3 Ti at 2.40 Å. The shortest Ti–Ti distance is 3.35 Å.", "The strongest bonds, judged by their lengths, form layers, and the shortest contact between those is S–S at 3.41 Å.", "Formation energy: −1.346 eV per atom, from ω-Ti (space group P6/mmm; PBEsol puts this form 14 meV per atom lower than hcp Ti) and orthorhombic S₈ (space group Fddd).", "Magnetism: no moments. No lower state came from starting with parallel spins.", "Band gap (PBEsol): none, as the valence and conduction bands overlap, by at least 0.36 eV. The density of states at the Fermi level, averaged over about 0.1 eV, is 0.18 per eV per atom."]}, "run_times": {"this_calculation": ["VASP, PBEsol single point, 3 runs (3 atoms, light settings): from 11 s (450 k-points) to 14 s (450 k-points, spin-polarised) on 16 vCPUs, summing to 39 s.", "The learned potential PET-OMat, finite-difference Hessian to precondition DFT's relaxation, 3 runs (3 atoms): 7 s each on 4 vCPUs (Intel Xeon), summing to 21 s.", "VASP, PBEsol relaxation, 3 runs (3 atoms): from 28 s (450 k-points, 3 steps) to 79 s (2,430 k-points, 4 steps) on 16 vCPUs (AMD EPYC), summing to 2.8 min.", "VASP, PBEsol single point with band energies (3 atoms, 972 k-points, bands at 1,050 k-points): 42 s on 16 vCPUs (AMD EPYC).", "Together these used 68 vCPU-minutes."]}}